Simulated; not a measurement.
{"formula": "CaRhIrGa2", "space_group": "I-4m2", "property": "orbital make-up of the electronic states", "method": {"name": "r²SCAN, with Löwdin's projections of the states", "program": "our DFT code", "known_error": "In our tests on 61 crystals, our DFT code and VASP agreed within 0.05 eV on a centre and 1 point on a share nine times in ten, but another choice of orbitals often changes a share by 10 to 60% of itself, and typically moves a centre by 0.1 eV, or by 0.3 for an early metal's d and 0.7 for a metal's p."}, "notes": ["Our DFT code projects the states on free atoms' orbitals, made orthogonal by Löwdin's method, and our own script averages over energy, so counts and shares are approximate.", "A shell's centre is the mean energy of the middle 80% of its filled states, over all its element's atoms, and its marks are the means around their 10% and 90% points. Its count includes its share of the bonds, so a formally empty shell has one too.", "Energies are from the Fermi level, and states are counted down to −12 eV, or −17 for Ga 4s and Ga 4p. A shell may have gaps between its marks, so its centre is a mean and needn't be a level. Weight in a distant band can pull a mark far out, and the centre too.", "Densities of states are of both spins, and are converged to about 5%, except beside narrow peaks and in dips. Those at the Fermi level are averaged over about 0.1 eV, so beside a steep edge they take in its tail.", "The rest of the states lies in shells that aren't named, such as most elements' outer s, or in no orbital, as between the atoms. Most metals' empty p shells aren't projected on, so their neighbours' counts and shares take in part of that weight.", "The empty d shell of Ca is projected on for the shares, and not for the counts.", "The d shell of Ca is wide enough to take in part of the neighbours' states, so its weight at the Fermi level can be too high.", "These states are calculated without spin–orbit coupling, which would split Ir 5d."], "structure": {"cell": {"a": 4.283, "c": 9.885}, "sites": [["Ca", "2a", 0, 0, 0], ["Rh", "2c", 0, 0.5, 0.25], ["Ir", "2d", 0, 0.5, 0.75], ["Ga", "4e", 0, 0, 0.3696]], "relaxed_in": "r²SCAN", "starting_structure": "a calculated one from the Alexandria database"}, "values": {"filled_shells": {"Rh 4d": {"electrons_per_atom": 8.5, "centre_eV": -2.34, "lower_mark_eV": -4.3, "upper_mark_eV": -1.1}, "Ir 5d": {"electrons_per_atom": 8.2, "centre_eV": -2.56, "lower_mark_eV": -4.5, "upper_mark_eV": -1.1}, "Ga 4s": {"electrons_per_atom": 1.2, "centre_eV": -7.04, "lower_mark_eV": -8.7, "upper_mark_eV": -2.7}, "Ga 4p": {"electrons_per_atom": 2.4, "centre_eV": -3.11, "lower_mark_eV": -6.1, "upper_mark_eV": -0.8}}, "states_at_the_fermi_level_per_eV_per_atom": 0.23, "mean_states_per_eV_per_atom_in_ranges_from_the_fermi_level": {"−1.5 to 0 eV": 0.66, "−0.3 to 0 eV": 0.19, "0 to 0.3 eV": 0.32, "0 to 1.5 eV": 0.42}, "shares_at_the_fermi_level_percent": {"Ga 4p": 46, "Ir 5d": 16, "Rh 4d": 15, "Ca 3d": 11, "Ga 4s": 4, "the rest": 7}, "states_at_the_fermi_level_per_eV_per_atom_of_its_element": {"Ca 3d": 0.13, "Rh 4d": 0.17, "Ir 5d": 0.19, "Ga 4s": 0.024, "Ga 4p": 0.27}}, "ground_state": {"method": "r²SCAN", "program": "our DFT code", "energy_above_hull_meV_per_atom": 0, "magnetic_order": "none"}, "notes_on_the_results": {"notes": ["Within 1.5 eV of the Fermi level the density of states, per eV and atom and averaged over about 0.1 eV, is highest (1.36) at the lower end of that range. Within 1.5 eV of the Fermi level it is lowest (0.18) at −0.25 eV."]}, "run_times": {"this_property": ["Our DFT code, r²SCAN single point with density of states, 2 runs (5 atoms, 9×9×9 k-mesh, 17×17×17 k-mesh for the density of states): 61 to 65 s each on 4 vCPUs (AMD EPYC).", "Of these, the runs added for the analysis of the shells (methods run: r²SCAN) used 4.1 vCPU-minutes.", "Of these, the runs added for the analysis of the Fermi level (methods run: r²SCAN) used 4.3 vCPU-minutes.", "A calculation may also rest on runs that weren't added for it."]}}